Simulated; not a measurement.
{"formula": "MgNi3In2", "space_group": "Cmmm", "property": "Bader charges", "method": {"name": "r²SCAN, with Bader's analysis of the density", "program": "our DFT code", "known_error": "In our tests on over 100 crystals, our DFT code's and VASP's mean charges of an element differed by 0.01 e in the median, and by about 0.3 e at most, in perchlorates, where our DFT code's match a calculation with all the electrons."}, "notes": ["Sites are numbered by element in the order of the structure's list, and are given only where an element's atoms differ by 0.05 e or more.", "A Bader charge is not an oxidation state: in a salt it's usually smaller, and in an alloy it also counts how the atoms share the space.", "Our own script averages the atoms' charges, and gives any maximum of the density on a bond between two like atoms of a non-metal or metalloid to those atoms.", "Electrons between the atoms, as in an electride, count as an atom's unless the density has a maximum there."], "values": {"mean_charges_e": {"Mg": 1.58, "Ni": -0.66, "In": 0.21}, "charges_of_unlike_sites_e": {"Ni1": -0.84, "Ni2": -0.58}, "mean_basin_volumes_Å3": {"Mg": 5.5, "Ni": 16.1, "In": 17.1}}, "structure": {"cell": {"a": 4.299, "b": 12.96, "c": 3.158}, "sites": [["Mg", "2a", 0, 0, 0], ["Ni", "2c", 0.5, 0, 0.5], ["Ni", "4j", 0, 0.1707, 0.5], ["In", "4i", 0, 0.3385, 0]], "relaxed_in": "r²SCAN", "starting_structure": "a calculated one from the Alexandria database"}, "ground_state": {"method": "r²SCAN", "program": "our DFT code", "energy_above_hull_meV_per_atom": 55, "magnetic_order": "none"}, "run_times": {"this_property": ["Our DFT code, r²SCAN single point with Bader charges (6 atoms, 960 k-points): 22 s on 4 vCPUs (AMD EPYC)."]}}